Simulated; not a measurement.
{"material": "amorphous SiO₂/largely crystalline HfO₂ with an oxide layer of 75% Po and 25% Ra", "family": "dipole layers between amorphous silica and largely crystalline hafnia", "design": {"dopant": "Ra", "codopant": "Po", "share": 75}, "added_cations_1e14_per_cm2": {"Po": 5.44, "Ra": 1.81}, "method": "Learned potentials made this structure. NEP89 quenched the two films, and PET-MAD relaxed them, and then, with every mass set to 25 u, melted the middle of the stack at 5000 K, held it at 3200 K for 4.5 ps, cooled it to 1400 K in 9 ps and then to 100 K, and relaxed it. r²SCAN at 500 eV (PAW, Γ point, dipole correction) then relaxed it for up to 12 steps, towards 0.12 eV/Å. Atoms tagged 0 stayed where the potentials put them, and those tagged 2 moved as one body. The undoped stacks' and crystalline oxides' values were calculated beforehand in the DFT code, with the same PAW files. A threshold shift is the vacuum step of a blank, which is the same stack with a layer of HfO₂, less this stack's.", "check_against_measurements": "This method missed its check: for six elements, differences between mean shifts were 0.32 V off, where 0.25 was allowed and predicting no change gives 0.44. That supports a large change's direction, and not its size. The other quantities are unchecked. No measured shift was compared for Po. No measured shift was compared for Ra.", "limits": "There is no silicon channel, gate metal or fixed charge, and the layer was put at the interface by hand. The potentials have no explicit long-range electrostatics. PET-MAD's energies favour large dipoles more than r²SCAN's do, so it probably exaggerates differences between layers. The slab's free faces can set its gap. The melt's height is fixed by an assumed volume for each oxide, which the added thickness mostly repeats.", "note": "This is one small glass. Its step scatters from glass to glass by 0.6 to 1.2 V, depending on the layer, so only the mean of many is a prediction. A state's shares are as the DFT code divides it among the atoms, and another division would give other shares.", "zero_of_the_shifts": "The blank only adds HfO₂ to HfO₂, which should shift nothing, yet its vacuum step lies 0.26 ± 0.05 V from that of the stack with no layer, for an unknown cause. So the zero of these shifts is unsure by about that much, and those from the blank were mostly more negative than the measured ones.", "threshold_shift_of_all_cells_V": {"mean": -1.266, "standard_error": 0.074, "cells": 126, "mean_from_the_stack_with_no_layer": -0.997}, "r2SCAN": {"vacuum_step_hafnia_less_silica_eV": -1.398, "slab_gap_eV": 3.107, "highest_filled_state_shares": {"Si": 0.0, "O": 0.95, "Hf": 0.05, "Ra": 0.0, "Po": 0.0}, "lowest_empty_state_shares": {"Si": 0.02, "O": 0.5, "Hf": 0.04, "Ra": 0.01, "Po": 0.44}, "threshold_shift_V": 0.15, "largest_force_left_eV_per_angstrom": 0.088, "dopants": {"Po": {"effective_coordination_number": 3.77, "oxygen_bond_angstrom": 2.092, "share_of_its_oxygens_on_Si": 0.36, "share_of_its_oxygens_on_Hf": 0.59}, "Ra": {"effective_coordination_number": 6.34, "oxygen_bond_angstrom": 2.841, "share_of_its_oxygens_on_Si": 0.13, "share_of_its_oxygens_on_Hf": 0.73}}, "Si_O_Si_bridges": 42, "oxygens_on_one_Si": 13, "O_O_bonds": 0}, "structure_from_the_learned_potentials": {"cell_angstrom": [10.5, 10.5, 30.0], "elements": "Si O O O O O O Si O Si O O Si O Si Si O O O O O O O Si O Si Si Si O Si O O Si O Si O O O Si Si O O O O O O Si Si O O O O O O Si Si O O O O O Si Si O O O O Si O Si O Si Hf O O Hf O O Hf Hf Hf O O Hf O O Hf O O O O O O Hf Hf O O Hf O O O O O O O O Hf O O Hf O O Hf Hf O O Hf O O O O O O Hf O Hf O O O Hf O O O Hf Hf Hf Hf O O O O O Hf Hf Ra O O Po Po Po O O Ra O O O O Po O O Po O O Po O O", "tags": "1110101010101110100110010101011000111110100101100001110011010011010000012111122211122211212122121112111211122212212212112221211112122121212122221111111111111111111111", "positions_angstrom": [[6.632, 4.125, 11.881], [2.796, 8.649, 12.088], [10.223, 4.268, 11.172], [4.388, 4.452, 6.288], [1.689, 6.449, 11.663], [7.135, 4.186, 6.221], [1.74, 2.958, 11.603], [8.097, 5.47, 6.597], [9.734, 0.566, 14.557], [2.338, 1.19, 6.032], [6.362, 1.111, 10.033], [5.652, 2.505, 7.666], [5.509, 7.559, 9.858], [6.821, 6.607, 10.086], [8.349, 6.432, 13.071], [0.326, 8.301, 8.658], [8.161, 10.012, 11.113], [5.387, 7.601, 8.266], [7.51, 8.94, 7.199], [6.107, 0.258, 12.48], [3.955, 6.121, 16.189], [2.685, 3.723, 8.0], [7.8, 0.941, 7.79], [0.308, 2.857, 10.753], [9.202, 10.196, 5.644], [6.452, 3.084, 14.525], [0.176, 9.542, 5.975], [4.892, 0.807, 13.365], [9.549, 5.746, 5.896], [3.543, 2.975, 11.612], [8.614, 7.554, 11.941], [5.148, 8.707, 6.004], [6.307, 1.23, 8.437], [0.181, 9.492, 7.589], [2.566, 7.604, 10.823], [5.103, 3.7, 11.471], [9.64, 8.408, 9.729], [4.045, 7.066, 10.386], [7.299, 5.234, 9.333], [5.132, 10.328, 6.26], [7.86, 7.259, 14.415], [1.743, 5.409, 6.06], [5.978, 4.854, 8.502], [0.72, 2.51, 9.26], [0.517, 6.892, 7.867], [3.364, 2.316, 9.985], [4.043, 9.306, 15.566], [0.481, 6.482, 6.293], [0.49, 7.967, 5.508], [2.345, 2.781, 5.575], [3.814, 0.568, 5.715], [5.802, 9.011, 10.508], [1.722, 8.277, 9.595], [9.757, 5.702, 13.383], [2.765, 4.144, 6.43], [6.256, 7.944, 6.935], [7.511, 4.123, 10.498], [8.44, 7.781, 17.061], [8.501, 5.274, 8.172], [3.801, 1.595, 12.496], [6.557, 0.323, 5.597], [7.849, 10.387, 6.528], [6.597, 10.323, 11.011], [10.467, 9.377, 12.203], [1.267, 0.123, 5.403], [10.019, 1.613, 11.482], [5.297, 0.058, 7.886], [2.272, 2.344, 8.746], [1.971, 1.234, 7.616], [5.749, 4.013, 7.112], [7.004, 6.656, 6.317], [9.257, 8.844, 11.246], [9.927, 2.18, 24.162], [2.135, 0.405, 20.928], [7.429, 2.777, 15.839], [3.756, 3.654, 18.123], [10.219, 0.741, 20.312], [3.529, 3.929, 24.588], [2.087, 7.428, 23.067], [4.678, 5.677, 24.155], [3.493, 4.652, 14.833], [8.601, 0.396, 17.303], [4.877, 1.877, 18.276], [9.926, 5.679, 24.17], [5.927, 5.678, 22.57], [5.969, 0.427, 24.536], [1.149, 2.18, 20.387], [1.884, 3.993, 21.002], [8.778, 7.43, 24.597], [1.884, 7.517, 20.878], [8.781, 0.436, 24.597], [5.533, 4.378, 14.816], [8.779, 3.928, 24.592], [4.676, 9.175, 24.16], [8.486, 0.264, 19.445], [0.677, 9.173, 22.585], [4.562, 6.715, 20.569], [0.913, 4.627, 12.789], [5.382, 8.477, 16.013], [0.72, 3.931, 24.535], [7.309, 1.961, 18.799], [6.137, 7.094, 18.568], [2.603, 5.236, 18.659], [3.205, 9.176, 22.773], [3.996, 8.792, 19.03], [7.172, 3.84, 20.926], [6.046, 5.395, 20.022], [8.456, 2.181, 22.773], [0.721, 0.429, 24.535], [7.342, 7.43, 23.063], [7.345, 0.728, 21.006], [3.529, 7.427, 24.587], [9.928, 9.179, 24.172], [3.42, 0.159, 18.732], [8.456, 9.182, 22.786], [3.201, 5.678, 22.771], [5.868, 2.088, 20.39], [0.684, 2.178, 22.579], [2.359, 2.113, 18.792], [1.837, 5.826, 14.412], [0.675, 5.682, 22.583], [3.208, 2.176, 22.778], [5.97, 3.934, 24.535], [2.828, 5.784, 20.512], [3.53, 0.426, 24.591], [5.489, 8.725, 20.281], [2.738, 8.392, 15.184], [9.524, 8.949, 19.659], [7.949, 5.392, 19.047], [7.344, 0.431, 23.068], [10.278, 3.252, 19.196], [8.454, 5.681, 22.782], [5.969, 7.424, 24.531], [8.232, 7.519, 19.012], [7.34, 3.931, 23.063], [0.846, 9.341, 20.406], [4.676, 2.178, 24.167], [7.039, 9.356, 19.132], [5.93, 2.184, 22.585], [4.594, 3.852, 20.213], [0.72, 7.43, 24.545], [5.93, 9.174, 22.578], [2.091, 3.927, 23.062], [2.093, 0.427, 23.064], [0.23, 2.263, 16.534], [7.138, 3.081, 13.064], [10.172, 6.471, 19.37], [8.635, 8.954, 15.384], [9.479, 4.799, 20.284], [0.553, 0.949, 13.117], [1.564, 9.734, 18.614], [2.96, 3.428, 16.268], [1.546, 7.328, 17.327], [0.028, 8.422, 15.39], [3.684, 10.378, 16.74], [7.154, 7.297, 20.859], [4.274, 10.09, 14.177], [1.468, 7.834, 13.516], [7.049, 5.542, 12.622], [3.164, 4.125, 12.915], [5.912, 6.446, 16.604], [0.567, 2.971, 13.984], [5.478, 4.735, 18.004], [6.623, 1.211, 17.003], [5.47, 1.769, 14.575], [4.849, 0.31, 20.32]]}, "structure_after_r2SCAN": {"cell_angstrom": [10.5, 10.5, 30.0], "elements": "Si O O O O O O Si O Si O O Si O Si Si O O O O O O O Si O Si Si Si O Si O O Si O Si O O O Si Si O O O O O O Si Si O O O O O O Si Si O O O O O Si Si O O O O Si O Si O Si Hf O O Hf O O Hf Hf Hf O O Hf O O Hf O O O O O O Hf Hf O O Hf O O O O O O O O Hf O O Hf O O Hf Hf O O Hf O O O O O O Hf O Hf O O O Hf O O O Hf Hf Hf Hf O O O O O Hf Hf Ra O O Po Po Po O O Ra O O O O Po O O Po O O Po O O", "tags": "1110101010101110100110010101011000111110100101100001110011010011010000012111122211122211212122121112111211122212212212112221211112122121212122221111111111111111111111", "positions_angstrom": [[6.536, 4.103, 11.859], [2.717, 8.614, 12.1], [10.158, 4.284, 11.002], [4.388, 4.452, 6.288], [1.579, 6.452, 11.571], [7.135, 4.186, 6.221], [1.607, 2.887, 11.575], [8.097, 5.47, 6.597], [9.393, 0.681, 14.414], [2.338, 1.19, 6.032], [6.334, 1.117, 10.031], [5.652, 2.505, 7.666], [5.483, 7.55, 9.856], [6.805, 6.605, 10.08], [8.189, 6.421, 13.025], [0.326, 8.301, 8.658], [8.116, 10.011, 11.087], [5.387, 7.601, 8.266], [7.51, 8.94, 7.199], [6.029, 0.266, 12.454], [3.681, 6.149, 16.064], [2.685, 3.723, 8.0], [7.8, 0.941, 7.79], [0.212, 2.831, 10.664], [9.202, 10.196, 5.644], [6.26, 3.096, 14.497], [0.176, 9.542, 5.975], [4.774, 0.77, 13.312], [9.549, 5.746, 5.896], [3.436, 2.948, 11.597], [8.503, 7.592, 11.96], [5.148, 8.707, 6.004], [6.307, 1.23, 8.437], [0.181, 9.492, 7.589], [2.523, 7.602, 10.809], [5.021, 3.646, 11.491], [9.622, 8.364, 9.721], [4.013, 7.065, 10.389], [7.295, 5.231, 9.333], [5.132, 10.328, 6.26], [7.663, 7.178, 14.392], [1.743, 5.409, 6.06], [5.978, 4.854, 8.502], [0.696, 2.486, 9.199], [0.517, 6.892, 7.867], [3.322, 2.317, 9.996], [3.874, 9.263, 15.486], [0.481, 6.482, 6.293], [0.49, 7.967, 5.508], [2.345, 2.781, 5.575], [3.814, 0.568, 5.715], [5.759, 9.006, 10.51], [1.719, 8.32, 9.578], [9.589, 5.667, 13.302], [2.765, 4.144, 6.43], [6.256, 7.944, 6.935], [7.449, 4.101, 10.499], [8.259, 7.755, 16.983], [8.501, 5.274, 8.172], [3.662, 1.564, 12.484], [6.557, 0.323, 5.597], [7.849, 10.387, 6.528], [6.552, 10.322, 10.996], [10.426, 9.355, 12.158], [1.267, 0.123, 5.403], [9.853, 1.643, 11.407], [5.297, 0.058, 7.886], [2.272, 2.344, 8.746], [1.971, 1.234, 7.616], [5.749, 4.013, 7.112], [7.004, 6.656, 6.317], [9.202, 8.832, 11.218], [9.508, 2.108, 24.05], [1.747, 0.341, 20.823], [7.163, 2.818, 15.863], [3.355, 3.573, 18.037], [9.851, 0.676, 20.182], [3.11, 3.857, 24.477], [1.667, 7.356, 22.955], [4.258, 5.605, 24.043], [3.251, 4.655, 14.757], [8.237, 0.365, 17.217], [4.534, 1.836, 18.222], [9.506, 5.608, 24.059], [5.508, 5.606, 22.458], [5.55, 0.355, 24.424], [0.761, 2.115, 20.262], [1.484, 3.928, 20.884], [8.358, 7.359, 24.486], [1.51, 7.446, 20.752], [8.361, 0.364, 24.485], [5.303, 4.369, 14.745], [8.359, 3.856, 24.48], [4.257, 9.103, 24.049], [8.114, 0.192, 19.35], [0.257, 9.101, 22.474], [4.195, 6.657, 20.426], [0.778, 4.666, 12.646], [5.202, 8.395, 15.891], [0.301, 3.859, 24.423], [6.964, 1.94, 18.738], [5.816, 7.029, 18.442], [2.235, 5.18, 18.547], [2.785, 9.104, 22.661], [3.652, 8.716, 18.885], [6.773, 3.78, 20.817], [5.668, 5.327, 19.894], [8.037, 2.109, 22.661], [0.301, 0.358, 24.423], [6.923, 7.358, 22.952], [6.949, 0.651, 20.891], [3.11, 7.356, 24.476], [9.508, 9.107, 24.06], [3.063, 0.086, 18.615], [8.036, 9.11, 22.674], [2.782, 5.606, 22.66], [5.479, 2.024, 20.295], [0.264, 2.107, 22.468], [1.974, 2.04, 18.668], [1.635, 5.82, 14.302], [0.256, 5.61, 22.472], [2.788, 2.105, 22.667], [5.551, 3.862, 24.424], [2.458, 5.713, 20.402], [3.11, 0.354, 24.48], [5.124, 8.658, 20.147], [2.5, 8.461, 15.108], [9.127, 8.884, 19.639], [7.592, 5.311, 18.935], [6.924, 0.359, 22.957], [9.874, 3.219, 19.119], [8.035, 5.609, 22.67], [5.55, 7.352, 24.419], [7.904, 7.448, 18.925], [6.921, 3.859, 22.952], [0.484, 9.27, 20.296], [4.256, 2.106, 24.056], [6.665, 9.3, 18.986], [5.51, 2.112, 22.473], [4.2, 3.81, 20.122], [0.3, 7.358, 24.433], [5.511, 9.102, 22.466], [1.672, 3.856, 22.951], [1.673, 0.355, 22.953], [-0.458, 2.512, 16.398], [7.055, 3.116, 13.092], [9.804, 6.386, 19.276], [8.366, 8.898, 15.309], [9.095, 4.744, 20.208], [0.314, 1.067, 13.106], [1.22, 9.65, 18.509], [2.686, 3.419, 16.15], [1.203, 7.275, 17.187], [-0.234, 8.466, 15.158], [3.572, 10.342, 16.662], [6.784, 7.226, 20.743], [4.182, 10.036, 14.106], [1.296, 7.86, 13.438], [6.885, 5.551, 12.561], [3.023, 4.144, 12.807], [5.616, 6.364, 16.512], [0.355, 3.047, 13.876], [5.098, 4.673, 17.888], [6.305, 1.22, 16.961], [5.332, 1.748, 14.516], [4.458, 0.235, 20.212]]}, "run_times": ["melt and quench of 2 cells with the learned potential PET-MAD, 64 runs (166 atoms): 2,063 to 6,003 s each on 4 vCPUs (AMD EPYC, Intel Xeon).", "r²SCAN relaxation, 128 runs (166 atoms): 557 to 3,109 s each on 16 vCPUs (AMD EPYC, Intel Xeon).", "HSE06 single point, 4 runs (166 atoms): 847 to 1,569 s each on 16 vCPUs (AMD EPYC, Intel Xeon)."]}